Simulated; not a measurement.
{"property": "adsorption energy", "adsorbate": "NH3", "adsorbate_name": "ammonia", "adsorbate_formula": "H3N", "surface": "bare TiN(100)", "series": ["Adsorption of the hydrides of C, N, O and F on bare TiN(100), changing the element", "Adsorption of the hydrides of group 15 on bare TiN(100), changing the element", "Adsorption of ammonia and the methylamines on bare TiN(100), changing the number of methyl groups", "Adsorption of ammonia and the primary amines, RNH2, on bare TiN(100), changing the group R", "Adsorption of NHx on bare TiN(100), changing the number of H", "Adsorption of NH3 on the bare (100) faces of cubic nitrides and carbides, changing the compound", "Adsorption of NH3 on the metals, nitrides and oxides that meet in selective deposition, changing the surface"], "definition": "The energy of the slab with one adsorbate, less those of the relaxed clean slab and the free adsorbate, so that a negative one means binding. It has no zero-point, thermal or spin–orbit term.", "method": "Plane-wave PAW DFT, with a dipole correction and Gaussian smearing of 0.2 eV, extrapolated to none. r²SCAN+rVV10 relaxed the slabs at a cutoff of 570 eV with a shifted 2×2 mesh, and their energies are single points with a Γ-centred 3×3 mesh. rev-vdW-DF2, vdW-DF2 and RPBE each relaxed the lowest structure and its references again, with no search of its own (so a looser form may be lower in it) and with the slab scaled to its own lattice, at 510 eV (570 for vdW-DF2). The free adsorbate is in a box, at Γ with 0.01 eV of smearing. The DFT code's cutoffs are the middle of a smooth edge, and its single points have its search for lower electronic states. The slab's runs have no spin.", "slab": "The slab was cut from the bulk crystal, with 4 atomic layers. The lowest 2 are held at the bulk's places. Its cell has 52 Ti and 52 N, and one adsorbate on one side, which is 0.86 per nm².", "search": "The learned potential PET-MAD with D3 and another learned potential proposed poses from 208 starts and 48 further moves. DFT took a few steps in 4 trials, and went on to relax 1. The search was for the whole molecule, and didn't look for its reactions, whose products may lie much lower. Starts were put in contact, so a barrier may lie between the gas and a structure here.", "known_errors": "Against 5 measured energies of small molecules on RuO₂, IrO₂ and TiN, r²SCAN+rVV10 failed our check. It missed them by 0.47 eV on average (41% of their mean), mostly binding too strongly. The other methods' errors in the energies were 31% in rev-vdW-DF2, 17% in vdW-DF2 and 36% in RPBE. Against the RPA on its own structures, on Cu, Ru, Mo and TiN, r²SCAN+rVV10 bound molecules more strongly by 0.42 eV on average (44%, in 38 cases), and atoms and radicals by 0.45 eV (12%, in 17). rev-vdW-DF2 did so by 21% and 13%. In 70 random cases, two searches that were at least as thorough as this one differed by over 0.05 eV in five (by up to 1.2 eV, or about 50%), and in a sixth only one of them found a minimum with the molecule whole. So a lower structure is missed in a few per cent or more. In 25 cases, 1.3 to 2 times the area moved the energy by 0.02 eV on average (1%), and 0.19 at most. On ten metallic faces two more held layers moved CO's and O's energies by 0.06 eV on average (2%), and by 0.13 at most. ", "doubts": ["Some of these results are doubtful; see the notes after them."], "adsorption_energy_eV": {"r²SCAN+rVV10": -0.94, "rev-vdW-DF2": -0.86, "vdW-DF2": -0.8, "RPBE": -0.41}, "agreement": "The 4 functionals agree on the sign. They span 0.53 eV, or 56% of r²SCAN+rVV10's value.", "log10_of_the_desorption_rate_per_s": {"about": "Only an estimate, which takes the binding energy for the barrier. Its prefactor of 1e15 per second is assumed, and could be off by two or three powers of ten. Each 0.1 eV of error in the energy is about another, and r²SCAN+rVV10 mostly binds too strongly, so the true rate is probably higher, and may lie outside the range. A reaction may come first.", "150 °C": {"r²SCAN+rVV10": 4, "range_over_the_functionals": [4, 10]}, "300 °C": {"r²SCAN+rVV10": 7, "range_over_the_functionals": [7, 11]}}, "in_r²SCAN+rVV10": {"geometry": {"about": "A bond here is a distance within 0.4 Å of the sum of two covalent radii, or 0.3 Å with H.", "binding": "Its N is bonded to 1 Ti of the surface.", "bonds_to_the_surface": {"adsorbate N (which had bonds to 3 H) to surface Ti (which had 5 N among its neighbours)": {"ang": [2.28], "bond_index_ICOBI": [0.31]}}, "height_of_its_lowest_N_over_the_outermost_N_and_Ti_ang": 2.29, "its_most_changed_bonds_free_and_adsorbed_ang": {"N–H": [[1.013, 1.015], [1.013, 1.014], [1.013, 1.014]]}, "angles_free_and_adsorbed_deg": {"at its bonded N": [[106.4, 106.5, 106.5], [108.0, 108.1, 108.4]]}, "largest_move_in_the_slab_but_for_H_ang": {"Ti": 0.09}, "shortest_distance_to_its_periodic_images_ang": 9.19}, "parts_of_the_energy_eV": {"straining_the_slab": 0.07, "straining_the_adsorbate": 0.0, "joining_the_two_in_those_shapes": -1.01}, "rVV10's_term_within_the_whole_eV": -0.16, "bader_charges_e": {"net_on_the_adsorbate's_atoms": 0.04, "at_its_closest_bonds_before_and_after": {"adsorbate N (which had bonds to 3 H)": [-1.05, -1.12], "surface Ti (which had 5 N among its neighbours)": [1.84, 1.9]}}, "dipole_of_the_free_adsorbate_debye": 1.5, "work_function_clean_and_covered_eV": [2.78, 2.24], "d_band_centre_of_the_clean_site_from_the_fermi_level_eV": {"Ti": 0.83}, "vibrations": {"about": "Harmonic and unscaled. The slab is fixed but for atoms bonded to the adsorbate (unless 6.5 or more times as heavy as their partner), so some modes are partly the slab's. The zero-point change is with all of it fixed. The adsorbed list has only modes with over 12% of their kinetic energy on the adsorbate. Modes against the surface are rough, and those under 100 cm⁻¹ aren't listed.", "free_per_cm": [3594, 3594, 3467, 1668, 1667, 1039], "adsorbed_per_cm": [3571, 3562, 3436, 1649, 1631, 1132, 498, 492, 359, 239, 123, 115], "change_of_zero_point_energy_on_adsorption_eV": 0.09}, "structure": {"about": "In Å, from the slab's nearest atom, with z along the outward normal.", "cell_ang": [[10.77, 0.0, 0.0], [0.0, 10.77, 0.0], [0.0, 0.0, 23.0]], "adsorbate": ["N 0.00 0.05 2.28", "H -0.68 -0.59 2.68", "H 0.91 -0.18 2.66", "H -0.24 0.99 2.58"], "nearest_atoms_of_the_slab": ["Ti 0.00 0.00 0.00", "N -0.42 2.09 0.06", "N 2.08 0.42 0.06", "N -2.08 -0.42 0.06", "N 0.42 -2.08 0.06", "Ti 2.49 -1.66 -0.10", "Ti -1.66 -2.49 -0.10", "Ti -2.49 1.66 -0.09", "Ti 1.66 2.49 -0.09", "Ti -0.83 4.15 -0.09"]}}, "as_the_other_functionals_relaxed_it": {"rev-vdW-DF2": {"lattice_longer_by_percent": 0.1, "bond_from_its_N_to_Ti_ang": 2.29}, "vdW-DF2": {"lattice_longer_by_percent": 2.5, "bond_from_its_N_to_Ti_ang": 2.35}, "RPBE": {"lattice_longer_by_percent": 1.2, "bond_from_its_N_to_Ti_ang": 2.38}}, "orbital_levels_from_the_vacuum_eV": {"about": "An empty level within 1.2 eV of the vacuum is left out.", "r²SCAN+rVV10": {"free_adsorbate": {"highest_filled": -6.49}}}, "notes_on_the_results": {"doubts": ["In r²SCAN+rVV10, the DFT code gave the warning density_in_vacuum for the slab with the adsorbate."]}, "runs_below": "They are those on the slab with its adsorbate, and any that ran out of memory. The references' had like inputs, and are left out with their warnings. The first steps were stopped after six on purpose, which the DFT code can call a failure.", "run_times": ["relaxations with a learned potential, and not DFT (108 atoms): 23 s on one shared H100.", "search for poses with the learned potential PET-MAD-S 1.6.0 and D3 (108 atoms): 525 s on 16 vCPUs (Intel Xeon).", "r²SCAN+rVV10 first steps from several poses in the DFT code (108 atoms): 909 s on 8 vCPUs (AMD EPYC).", "r²SCAN+rVV10 relaxation (108 atoms): 425 s on 8 vCPUs (AMD EPYC).", "r²SCAN+rVV10 forces at displaced structures, for vibrations, in the DFT code (108 atoms): 1,797 s on 8 vCPUs (AMD EPYC).", "run in the DFT code that needed more memory: 384 s on 8 vCPUs (AMD EPYC).", "r²SCAN+rVV10 single point (108 atoms): 332 s on 16 vCPUs (AMD EPYC).", "rev-vdW-DF2 relaxation (108 atoms): 202 s on 8 vCPUs (AMD EPYC).", "rev-vdW-DF2 single point (108 atoms): 144 s on 8 vCPUs (AMD EPYC).", "vdW-DF2 relaxation (108 atoms): 388 s on 8 vCPUs (AMD EPYC).", "vdW-DF2 single point (108 atoms): 147 s on 8 vCPUs (Intel Xeon).", "RPBE relaxation (108 atoms): 198 s on 8 vCPUs (AMD EPYC).", "RPBE single point (108 atoms): 116 s on 8 vCPUs (AMD EPYC)."]}